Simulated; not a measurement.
{"formula": "MoNiAs2", "space_group": "P6_3/mmc", "property": "band gap", "method": {"name": "HSE06, without phonons or spin–orbit coupling", "program": "dft", "known_error": "In our tests HSE06 closed several narrow gaps, of up to 0.3 eV, and an optical one of 0.75 eV. A zero can also be false where the real crystal has a lower symmetry."}, "structure": {"cell": {"a": 3.482, "c": 11.556}, "sites": [["Mo", "2b", 0, 0, 0.25], ["Ni", "2a", 0, 0, 0], ["As", "4f", "1/3", "2/3", 0.1128]], "relaxed_in": "r²SCAN", "starting_structure": "a calculated one, made by putting other elements into a structure from the Materials Project or the Crystallography Open Database and relaxing it with the learned potential PET-OMat"}, "values": {"band_gap_eV": 0.0}, "ground_state": {"method": "r²SCAN", "program": "dft", "energy_above_hull_meV_per_atom": 0, "band_gap_eV": 0.0, "magnetic_order": "none"}, "run_times": {"this_property": ["HSE06 single point with band energies (8 atoms, 192 k-points, bands at 5 k-points): 68 s on 16 vCPUs (AMD EPYC)."]}}